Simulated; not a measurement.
{"formula": "K3Sb", "space_group": "Fm-3m", "property": "point defect", "of": {"defect": "Sb vacancy"}, "method": {"name": "DD-RSH-CAM supercell at one k-point, with the atoms held where r²SCAN+rVV10 left them after a search in PBEsol, and corrected for its size", "program": "Our DFT code for the hybrid's energies, with VASP 6.6.1 for the search and the defect's orbitals, our DFT code for the band gap and the permittivities, and pydefect 0.10.1 for the correction", "known_error": "Seven anion vacancies' levels were 0.2 eV from measured ones on average. Those checks against measurement, and any on this hybrid's levels in the notes, took its energies from VASP, and weren't repeated with our DFT code's, which are used here."}, "notes": ["Charges from +3 to −1 were calculated, in a supercell of 48 atoms whose images lie 11.9 Å apart. There, at one mean-value k-point, away from Γ, VASP relaxed twelve defect structures with PBEsol, and then, with r²SCAN+rVV10, the best at each charge that the defect held. A relaxation stops, often at its first step in the second functional, once it is predicted to gain under 4 meV more in the first or 8 meV in the second, and that gain is counted. One that runs out of steps may have up to 50 meV left. The size correction (after Kumagai and Oba) uses a static permittivity of 14.3.", "A shallow level's depth isn't the hybrid's own, since the model takes its mass and permittivity from the study in r²SCAN.", "The remaining notes are on the crystal's structure and ground state.", "The gap in r²SCAN+rVV10 is typically 20 to 30% too narrow, by our tests.", "With spin–orbit coupling a gap in r²SCAN+rVV10 is usually too narrow, so it needn't be nearer the real one than the gap without."], "caution": "Some of these results are doubtful; see the notes after them.", "values": {"host_band_gap_eV": 1.84, "stable_charges": [3, 2, 1, 0], "transition_levels": [{"charges": "+3/+2", "above_valence_band_eV": 0.07, "below_conduction_band_eV": 1.76}, {"charges": "+2/+1", "above_valence_band_eV": 0.88, "below_conduction_band_eV": 0.96}, {"charges": "+1/0", "above_valence_band_eV": 1.83, "below_conduction_band_eV": 0.01, "kind": "shallow donor"}]}, "structure": {"cell": {"a": 8.382}, "sites": [["K", "4a", 0, 0, 0], ["K", "8c", 0.25, 0.25, 0.25], ["Sb", "4b", 0.5, 0.5, 0.5]], "relaxed_in": "r²SCAN+rVV10", "starting_structure": "a measured one from the Crystallography Open Database"}, "ground_state": {"method": "r²SCAN+rVV10", "program": "our DFT code", "energy_above_hull_meV_per_atom": 0, "magnetic_order": "none"}, "notes_on_the_results": {"notes": ["VASP then ran DD-RSH-CAM on four of the defect's structures and on the perfect cell, with the atoms held. Those are the states that were stable in r²SCAN or might become so, and the hybrid hasn't tested any other charge. The valence-band top is the perfect cell's highest level, moved by r²SCAN's step from its k-point to the true top, and the gap of 1.8 eV is DD-RSH-CAM's by our DFT code. These values leave out spin–orbit coupling, which narrows the ground state's gap by 0.13 eV. DD-RSH-CAM's share of exact exchange falls from 100% at short range to 17% at long range, which is the inverse of the crystal's electronic permittivity, and is half way between at 0.4 Å. Our DFT code then ran each of VASP's DD-RSH-CAM supercells again, with its own PAW files, starting from VASP's spins, and sought no other spin. The hybrid's energies and forces, the potentials for its size corrections and the perfect cell's levels are all our DFT code's. VASP's runs give only the shapes and heights of the defect's orbitals, which decide whether a state counts, and the atoms' shares of the spin.", "As the Fermi level rises through the gap, the defect's charge goes from +3 to +2, then +1, then 0. (+3/+2) lies 0.07 eV above the valence-band top and 1.76 eV below the conduction-band bottom. (+2/+1) lies 0.88 eV above the valence-band top and 0.96 eV below the conduction-band bottom. (+1/0) is shallow: no deeper state of its electron was found, and a hydrogen-like model with a calculated band mass of 0.18 free-electron masses binds it by roughly 0.012 eV. No negative state was found to be stable in the gap.", "Counting from the valence-band top, the study from r²SCAN+rVV10's energies, in HSE06's gap of 1.5 eV, has (+2/+1) at 0.69 eV; (+1/0) shallow, about 0.012 eV from the conduction-band bottom by a hydrogen-like model. That puts (+2/+1) 0.78 eV below HSE06's conduction-band bottom.", "At a charge of +3, its 14 nearest K (at first 3.63 to 4.19 Å away) move by 0.1 to 0.4 Å outwards. At a charge of +2, with one unpaired electron, its 14 nearest K (at first 3.63 to 4.19 Å away) move by up to 0.4 Å outwards. At a charge of +1, its 14 nearest K (at first 3.63 to 4.19 Å away) move by up to 0.3 Å outwards.", "That near the valence-band top, and at so high a charge, (+3/+2) may not lie in the gap at all, given the error of the correction for the cell's size. No search was made for a distortion that traps its electron on the host's atoms, and one so light is taken to stay free.", "Another form of this crystal is 1 meV per atom lower, so this one may be unstable to a distortion that this supercell can't hold."]}, "run_times": {"this_property": ["Our DFT code, r²SCAN DFPT permittivity and Born charges with their ground state (4 atoms, 6×6×6 k-mesh, further k-points of its own for the field's response): 18 s on 4 vCPUs (AMD EPYC).", "Our DFT code, RPA@r²SCAN dielectric matrix at one q-point with its ground state (4 atoms, 4 k-points, 1,322 empty bands, 150 eV screening cutoff): 14 s on 16 vCPUs (Intel Xeon).", "Our DFT code, DD-RSH-CAM single point (4 atoms, 5×5×5 k-mesh): 18 s on 16 vCPUs (Intel Xeon).", "Our DFT code, r²SCAN single point, 2 runs (4 atoms): 6 s (4×4×4 k-mesh) and 6 s (7×7×7 k-mesh) on 4 vCPUs (AMD EPYC).", "Our DFT code, r²SCAN single point with band energies, 2 runs (4 atoms, 4×4×4 k-mesh): 5 s (bands at 2 k-points) and 7 s (bands at 32 k-points) on 4 vCPUs (AMD EPYC).", "Our DFT code, HSE06 single point (4 atoms, 5×5×5 k-mesh): 11 s on 16 vCPUs (AMD EPYC).", "Our DFT code, r²SCAN single point with band energies (4 atoms, 5×5×5 k-mesh, bands at 4 k-points): 5 s on 4 vCPUs (AMD EPYC).", "Our DFT code, r²SCAN DFPT Γ-point phonons, permittivity and Born charges with their ground state (4 atoms, 6×6×6 k-mesh, further k-points of its own for the field's response): 28 s on 4 vCPUs (AMD EPYC).", "pydefect, finite-size charge corrections, 20 runs: 2 to 3 s each on 4 vCPUs, summing to 48 s.", "Our DFT code, DD-RSH-CAM single point of a supercell, 5 runs (1 k-point): from 2.0 min (47 atoms) to 14 min (47 atoms, spin-polarised) on 4 vCPUs (Intel Xeon), summing to 35 min.", "Its runs, timed or not, include those on the perfect crystal, and the semilocal search for the defect's structures."]}}